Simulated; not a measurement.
{"formula": "LaTaN3", "space_group": "P1", "property": "refractive index and optical absorption", "method": {"name": "r²SCAN by independent particles, moved to HSE06's gap, without excitons, local fields, phonons or spin–orbit coupling", "program": "dft", "known_error": "In our tests on 54 crystals with direct gaps over 1.2 eV, it missed the refractive index measured below the gap by 3% on average, while Abbe numbers were about a quarter too high, and absorption near the edge was often only half the measured."}, "notes": ["r²SCAN misplaces the f levels of La, so the transitions from or to them are unreliable.", "The onsets share the error of HSE06's gap. In our tests on 150 semiconductors to which it gave 1 to 4 eV, HSE06 missed the measured gap by 0.3 eV on average, and was up to about 1 eV too narrow in ionic ones.", "Coordinates of k are in the reciprocal axes of the conventional cell.", "The remaining notes are on the crystal's structure and ground state.", "The gap in r²SCAN is typically 20 to 30% too narrow, by our tests."], "caution": "Some of these results are doubtful; see the notes after them.", "structure": {"cell": {"a": 3.853, "b": 5.928, "c": 6.028, "alpha": 95.41, "beta": 95.49, "gamma": 93.51}, "sites": [["La", "1a", 0, 0, 0], ["La", "1a", 0.0471, 0.4766, 0.4431], ["Ta", "1a", 0.4902, 0.4849, 0.9532], ["Ta", "1a", 0.5665, 0.9671, 0.4731], ["N", "1a", 0.079, 0.04, 0.4279], ["N", "1a", 0.5221, 0.7566, 0.1776], ["N", "1a", 0.5428, 0.2731, 0.1745], ["N", "1a", 0.5619, 0.7408, 0.6828], ["N", "1a", 0.6947, 0.2686, 0.7091], ["N", "1a", 0.9838, 0.392, 0.8422]], "relaxed_in": "r²SCAN", "starting_structure": "a calculated one from the Alexandria database"}, "values": {"refractive_index_at_long_wavelengths": 2.92, "electronic_permittivity": 8.51, "refractive_index_at_589_nm": 3.19, "refractive_index_at_589_nm_by_polarisation": {"at 39° from c": 3.08, "at 27° from b": 3.16, "at 51° from a": 3.32}, "birefringence_at_long_wavelengths": 0.173, "birefringence_at_589_nm": 0.238, "abbe_number": null, "onset_of_direct_absorption_at_1_per_μm_eV": 2.49, "onset_above_band_gap_eV": 0.18, "onset_of_direct_absorption_at_10_per_μm_eV": 3.02, "direct_absorption_at_589_nm_per_μm": 0, "efficiency_of_an_ideal_solar_cell_0.5_μm_thick_by_direct_absorption_percent": 10.2}, "ground_state": {"method": "r²SCAN", "program": "dft", "energy_above_hull_meV_per_atom": 71, "magnetic_order": "none"}, "notes_on_the_results": {"notes": ["Every transition is moved up by 0.58 eV, which makes the least direct gap 2.45 eV, as in HSE06. The band gap in HSE06 is 2.32 eV, and without phonons nothing is absorbed between the two.", "The transition across r²SCAN's least direct gap, at a point near k = (0.29, 0.06, 0.05), is weak: its Kane energy 2|p|²/m is 0.19 eV, as a mean over polarisations. The first transition at that point whose mean Kane energy is 1 eV or more lies 1.81 eV higher.", "Some polarisation reaches 1 per μm at 2.46 eV, and at 2.82 eV all of them do, a spread of 0.36 eV. The first polarisation lies at 25° from a and the last at 3° from c, 62° apart.", "Up to 9 eV, the mean ε₂, smoothed by 0.1 eV, has a peak of 11 at 4.1 eV.", "The mean index rises by 0.2829 from 656 to 486 nm, for an Abbe number of 7.7, which doesn't count, since the crystal absorbs at or near those wavelengths.", "Sunlight (AM1.5G) offers 8.7 mA/cm² above the band gap of 2.32 eV, of which a film 500 nm thick on a mirror, with no reflection at its front, absorbs 5.5 by direct transitions. With only the radiative loss of a perfect absorber with that gap, a film's efficiency would be 10.2%.", "Spin–orbit coupling, which is left out, narrows the least direct gap by 0.07 eV, and may move the onsets by as much.", "The remaining notes are on the crystal's structure and ground state.", "Started from a learned potential's guess instead, DFT relaxes the crystal into another form, with space group P1 and 14.68 Å³ per atom, which is 7 meV per atom lower.", "Another structure of this formula, one from the Materials Project in space group P2_1/c, lies 11 meV per atom below the crystal."]}, "run_times": {"this_property": ["HSE06 single point with band energies (10 atoms, 72 k-points, bands at 7 k-points): 42 s on 16 vCPUs (Intel Xeon).", "r²SCAN single point with independent-particle optics (10 atoms, 120 k-points, 60-point k-mesh for the optics, 104 bands, k·p interpolation between the k-points): 95 s on 4 vCPUs (Intel Xeon).", "r²SCAN single point with independent-particle optics (10 atoms, 120 k-points, 1 k-point for the optics, 49 empty bands): 73 s on 4 vCPUs (Intel Xeon).", "Together these used 22 vCPU-minutes."]}}